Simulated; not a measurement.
{"material": "amorphous SiO₂/largely crystalline HfO₂ with an oxide layer of Sc, at 10.9×10¹⁴ cations/cm²", "family": "thinner and thicker dipole layers between amorphous silica and largely crystalline hafnia", "design": {"dopant": "Sc", "codopant": null, "share": 50, "cations": 12}, "added_cations_1e14_per_cm2": {"Sc": 10.88}, "method": "Learned potentials made this structure. NEP89 quenched the two films, and PET-MAD relaxed them, and then, with every mass set to 25 u, melted the middle of the stack at 5000 K, held it at 3200 K for 4.5 ps, cooled it to 1400 K in 9 ps and then to 100 K, and relaxed it. r²SCAN at 500 eV (PAW, Γ point, dipole correction) then relaxed it for up to 12 steps, towards 0.12 eV/Å. Atoms tagged 0 stayed where the potentials put them, and those tagged 2 moved as one body. The undoped stacks' and crystalline oxides' values were calculated beforehand in the DFT code, with the same PAW files. A threshold shift is the vacuum step of a blank, which is the same stack with a layer of HfO₂, less this stack's. The blank's layer has as many cations as this one. What HSE06 adds to the blank is taken from a blank with eight. No cell was tested for whether bonds still join the silica to the hafnia.", "check_against_measurements": "At this dose the method failed its check. With La, Al and Y, mean shifts from the blank were 0.37 V off, where predicting no shift gives 0.29, though the three came out in the measured order. From the stack with no layer, which wasn't the check's zero, they were 0.20 V off. The measured values were interpolated or scaled from other doses, and the other elements and quantities are unchecked at this one. Measured with Sc alone, in other stacks: −0.05 V for a whole film of its oxide, with fixed charge taken out (Adachi et al., ECS Transactions 11(4), 157, 2007).", "limits": "There is no silicon channel, gate metal or fixed charge, and the layer was put at the interface by hand. The potentials have no explicit long-range electrostatics. PET-MAD's energies favour large dipoles more than r²SCAN's do, so it probably exaggerates differences between layers. The slab's free faces can set its gap. The melt's height is fixed by an assumed volume for each oxide, which the added thickness mostly repeats.", "note": "This is one small glass. Its step scatters from glass to glass by 0.6 to 1.2 V, depending on the layer, so only the mean of many is a prediction. A state's shares are as the DFT code divides it among the atoms, and another division would give other shares.", "zero_of_the_shifts": "The blank only adds HfO₂ to HfO₂, which should shift nothing, yet its vacuum step lies 0.41 ± 0.05 V from that of the stack with no layer, for an unknown cause. So the zero of these shifts is unsure by about that much, and those from the blank were mostly more negative than the measured ones. This layer's mean shift is negative from the blank and positive from the stack with no layer, so the calculation doesn't show which way it moves a threshold.", "threshold_shift_of_all_cells_V": {"mean": -0.152, "standard_error": 0.078, "cells": 127, "mean_from_the_stack_with_no_layer": 0.263}, "r2SCAN": {"vacuum_step_hafnia_less_silica_eV": -1.833, "slab_gap_eV": 3.918, "highest_filled_state_shares": {"Si": 0.01, "O": 0.93, "Hf": 0.01, "Sc": 0.05}, "lowest_empty_state_shares": {"Si": 0.0, "O": 0.39, "Hf": 0.6, "Sc": 0.01}, "threshold_shift_V": 0.404, "largest_force_left_eV_per_angstrom": 0.072, "dopants": {"Sc": {"effective_coordination_number": 5.25, "oxygen_bond_angstrom": 2.107, "share_of_its_oxygens_on_Si": 0.4, "share_of_its_oxygens_on_Hf": 0.58}}, "Si_O_Si_bridges": 38, "oxygens_on_one_Si": 20, "O_O_bonds": 0}, "structure_from_the_learned_potentials": {"cell_angstrom": [10.5, 10.5, 30.0], "elements": "Si Si O O O Si O Si Si O O Si O O Si O O O O O O Si O O Si Si Si Si O O O Si O O O O Si O Si O O O O O Si O O O Si O O Si O Si O O Si O O O Si O Si O O O O O Si O Si O O O O Hf O Hf O Hf O O Hf O Hf Hf O O Hf O O O Hf O Hf O Hf O O O Hf O Hf O Hf Hf O Hf O O O O O O O O O O O O Hf O O O O Hf Hf O O Hf O O O Hf Hf Hf O Hf O O Hf O O O Sc Sc O O O O O O Sc Sc O Sc Sc O O O Sc O Sc O O O Sc O O Sc O O Sc Sc", "tags": "011011000100011110110110101111011001110111111100100100111010000011000100212111112222122221121212211111221112212111212121221212121222212221112211111111111111111111111111111111", "positions_angstrom": [[5.265, 9.789, 6.33], [7.586, 5.749, 9.417], [0.615, 4.465, 13.838], [4.364, 3.748, 6.735], [8.661, 5.192, 10.512], [1.296, 5.209, 12.566], [2.082, 4.79, 7.385], [4.171, 7.804, 8.343], [0.012, 1.104, 7.057], [5.524, 0.072, 12.257], [4.382, 6.175, 8.062], [0.307, 8.926, 6.065], [2.952, 1.602, 7.54], [7.0, 2.85, 14.835], [9.048, 9.529, 10.95], [4.898, 3.244, 13.289], [8.108, 9.06, 12.257], [5.263, 8.869, 7.707], [9.46, 2.684, 10.697], [8.363, 0.38, 10.416], [6.665, 4.502, 8.855], [6.464, 6.684, 12.076], [1.783, 2.929, 9.271], [0.81, 10.486, 6.168], [5.684, 3.225, 20.028], [8.231, 9.89, 6.302], [9.258, 5.767, 16.404], [0.813, 9.988, 12.832], [7.699, 6.262, 13.068], [0.438, 1.0, 13.16], [0.596, 0.721, 8.555], [8.199, 1.811, 11.202], [2.525, 4.377, 15.645], [3.448, 6.298, 5.694], [4.139, 8.991, 5.404], [0.774, 6.717, 12.647], [6.573, 9.483, 12.9], [6.867, 2.614, 10.761], [2.056, 1.378, 8.873], [5.396, 5.558, 12.597], [9.101, 8.299, 9.906], [6.735, 9.964, 14.433], [6.675, 6.654, 10.463], [8.125, 1.576, 12.785], [9.919, 4.184, 10.367], [2.89, 4.917, 12.484], [1.498, 8.148, 5.274], [10.365, 4.466, 8.861], [0.979, 4.066, 15.363], [6.758, 9.815, 5.643], [2.825, 8.132, 7.485], [5.876, 3.389, 9.763], [8.307, 6.558, 8.154], [2.994, 7.885, 5.877], [4.012, 8.236, 9.898], [2.839, 0.546, 10.019], [4.358, 4.326, 12.22], [8.932, 0.849, 6.694], [0.086, 9.603, 11.417], [9.318, 9.075, 5.376], [3.603, 5.219, 6.955], [0.397, 2.699, 6.946], [4.455, 2.186, 7.341], [5.073, 0.924, 6.504], [4.66, 3.988, 10.667], [0.665, 4.531, 11.273], [5.297, 2.321, 8.74], [10.45, 8.149, 7.483], [1.056, 3.74, 8.055], [1.506, 8.1, 16.622], [9.045, 8.014, 8.313], [8.076, 9.159, 7.735], [2.111, 5.76, 24.666], [4.575, 0.252, 19.008], [9.107, 5.759, 24.663], [9.115, 8.607, 19.248], [5.408, 5.866, 15.727], [3.94, 6.031, 20.228], [9.006, 7.196, 20.833], [7.42, 0.568, 20.648], [9.1, 2.95, 24.722], [2.106, 0.509, 24.672], [0.358, 1.801, 24.3], [0.362, 0.547, 22.717], [4.006, 4.904, 16.842], [9.114, 9.638, 23.203], [9.112, 0.51, 24.674], [0.357, 3.274, 22.914], [3.859, 7.049, 24.298], [7.517, 10.111, 18.918], [3.521, 7.789, 19.343], [5.608, 8.199, 24.726], [7.254, 6.202, 20.665], [5.604, 0.509, 24.659], [0.179, 5.971, 20.599], [7.367, 0.542, 22.716], [2.11, 4.387, 23.195], [0.562, 7.54, 19.413], [2.137, 2.088, 20.838], [2.374, 2.215, 17.638], [2.02, 3.376, 19.283], [7.212, 7.596, 19.179], [9.104, 4.384, 23.197], [7.345, 5.796, 22.716], [9.16, 3.308, 19.319], [3.819, 0.934, 20.699], [9.488, 6.991, 15.321], [5.602, 4.389, 23.199], [2.111, 2.951, 24.723], [6.953, 3.365, 19.03], [2.109, 8.201, 24.724], [0.332, 2.102, 19.096], [5.501, 7.147, 20.899], [5.655, 9.87, 21.105], [7.363, 8.52, 22.914], [2.984, 5.107, 18.562], [5.604, 5.757, 24.677], [9.146, 9.838, 20.996], [3.847, 0.54, 22.711], [0.299, 4.553, 19.22], [5.61, 9.631, 23.195], [5.602, 2.949, 24.723], [2.162, 5.06, 20.98], [3.86, 8.516, 22.906], [9.09, 0.34, 15.885], [3.854, 1.8, 24.292], [1.954, 8.771, 18.415], [3.856, 3.264, 22.898], [5.626, 4.593, 20.944], [7.358, 7.049, 24.3], [0.362, 8.52, 22.904], [0.363, 5.797, 22.711], [7.352, 3.269, 22.904], [4.159, 1.252, 17.227], [0.362, 7.053, 24.294], [2.111, 9.637, 23.197], [3.863, 5.793, 22.715], [6.726, 6.706, 17.281], [0.252, 10.01, 18.61], [3.213, 9.905, 17.237], [7.354, 1.803, 24.294], [9.114, 8.199, 24.726], [5.427, 5.777, 18.449], [8.894, 1.908, 20.673], [0.222, 1.376, 17.147], [5.665, 1.452, 14.054], [0.004, 9.008, 13.909], [8.729, 8.553, 17.218], [7.82, 5.102, 15.905], [4.188, 2.882, 19.499], [8.903, 4.702, 20.952], [2.418, 9.662, 12.856], [3.727, 9.752, 11.159], [0.468, 0.681, 20.58], [0.317, 2.605, 15.502], [5.458, 8.799, 19.348], [7.314, 9.939, 16.642], [2.215, 10.024, 20.829], [5.857, 1.936, 20.985], [5.915, 8.488, 17.139], [10.277, 8.986, 15.964], [4.076, 0.82, 15.19], [9.486, 1.541, 14.306], [8.92, 2.594, 17.472], [1.112, 0.086, 15.823], [0.127, 4.954, 16.422], [2.711, 9.751, 15.325], [6.224, 1.073, 16.899], [4.955, 3.244, 16.853], [9.561, 7.293, 13.348], [5.788, 8.081, 12.562], [8.724, 6.03, 17.925], [6.494, 4.754, 14.343], [7.049, 2.859, 16.855]]}, "structure_after_r2SCAN": {"cell_angstrom": [10.5, 10.5, 30.0], "elements": "Si Si O O O Si O Si Si O O Si O O Si O O O O O O Si O O Si Si Si Si O O O Si O O O O Si O Si O O O O O Si O O O Si O O Si O Si O O Si O O O Si O Si O O O O O Si O Si O O O O Hf O Hf O Hf O O Hf O Hf Hf O O Hf O O O Hf O Hf O Hf O O O Hf O Hf O Hf Hf O Hf O O O O O O O O O O O O Hf O O O O Hf Hf O O Hf O O O Hf Hf Hf O Hf O O Hf O O O Sc Sc O O O O O O Sc Sc O Sc Sc O O O Sc O Sc O O O Sc O O Sc O O Sc Sc", "tags": "011011000100011110110110101111011001110111111100100100111010000011000100212111112222122221121212211111221112212111212121221212121222212221112211111111111111111111111111111111", "positions_angstrom": [[5.265, 9.789, 6.33], [7.6, 5.744, 9.392], [0.643, 5.28, 13.771], [4.364, 3.748, 6.735], [8.652, 5.17, 10.504], [1.377, 5.463, 12.292], [2.082, 4.79, 7.385], [4.171, 7.804, 8.343], [0.012, 1.104, 7.057], [5.652, 0.204, 12.133], [4.382, 6.175, 8.062], [0.307, 8.926, 6.065], [2.952, 1.602, 7.54], [7.503, 3.193, 14.472], [9.145, 9.586, 10.84], [5.095, 3.514, 13.304], [8.227, 9.157, 12.157], [5.263, 8.869, 7.707], [9.439, 2.662, 10.65], [8.375, 0.377, 10.248], [6.665, 4.502, 8.855], [6.554, 6.859, 11.961], [1.782, 2.93, 9.269], [0.81, 10.486, 6.168], [5.987, 3.695, 19.703], [8.231, 9.89, 6.302], [9.434, 6.003, 16.302], [0.89, 10.146, 12.65], [7.805, 6.417, 12.937], [0.417, 1.14, 12.934], [0.596, 0.721, 8.555], [8.173, 1.768, 11.08], [2.711, 4.877, 15.326], [3.448, 6.298, 5.694], [4.139, 8.991, 5.404], [0.856, 6.939, 11.983], [6.722, 9.638, 12.772], [6.852, 2.612, 10.733], [2.056, 1.378, 8.873], [5.451, 5.769, 12.476], [9.167, 8.289, 9.889], [6.895, 10.093, 14.307], [6.73, 6.752, 10.36], [8.079, 1.473, 12.658], [9.913, 4.161, 10.363], [2.94, 5.045, 12.362], [1.498, 8.148, 5.274], [10.365, 4.466, 8.861], [1.158, 4.515, 15.131], [6.758, 9.815, 5.643], [2.825, 8.132, 7.485], [5.871, 3.4, 9.748], [8.307, 6.558, 8.154], [2.994, 7.885, 5.877], [4.039, 8.248, 9.895], [2.877, 0.568, 9.998], [4.447, 4.489, 12.188], [8.932, 0.849, 6.694], [0.194, 9.756, 11.224], [9.318, 9.075, 5.376], [3.603, 5.219, 6.955], [0.397, 2.699, 6.946], [4.455, 2.186, 7.341], [5.073, 0.924, 6.504], [4.687, 4.034, 10.658], [0.621, 4.398, 11.373], [5.297, 2.321, 8.74], [10.45, 8.149, 7.483], [1.056, 3.74, 8.055], [1.815, 8.523, 16.369], [9.045, 8.014, 8.313], [8.076, 9.159, 7.735], [2.425, 6.257, 24.301], [4.989, 0.811, 18.617], [9.421, 6.257, 24.298], [9.386, 9.091, 18.964], [5.628, 6.345, 15.48], [4.257, 6.49, 19.913], [9.3, 7.677, 20.525], [7.713, 1.098, 20.278], [9.414, 3.447, 24.357], [2.42, 1.006, 24.307], [0.672, 2.298, 23.935], [0.676, 1.045, 22.352], [4.238, 5.316, 16.507], [9.427, 10.136, 22.838], [9.426, 1.008, 24.309], [0.671, 3.771, 22.549], [4.173, 7.546, 23.934], [7.834, 10.643, 18.542], [3.809, 8.251, 19.064], [5.922, 8.696, 24.361], [7.569, 6.658, 20.286], [5.918, 1.006, 24.294], [0.466, 6.438, 20.264], [7.681, 1.039, 22.351], [2.424, 4.884, 22.83], [0.801, 8.006, 19.08], [2.439, 2.539, 20.479], [2.738, 2.784, 17.249], [2.332, 3.853, 18.935], [7.5, 8.109, 18.885], [9.418, 4.882, 22.832], [7.659, 6.293, 22.351], [9.482, 3.793, 18.931], [4.147, 1.418, 20.312], [9.673, 7.204, 15.225], [5.916, 4.886, 22.834], [2.425, 3.449, 24.358], [7.25, 3.717, 18.693], [2.423, 8.699, 24.36], [0.661, 2.574, 18.688], [5.814, 7.612, 20.581], [5.957, 10.377, 20.743], [7.677, 9.017, 22.549], [3.273, 5.602, 18.226], [5.918, 6.254, 24.312], [9.416, 10.343, 20.662], [4.161, 1.037, 22.346], [0.625, 5.008, 18.928], [5.924, 10.128, 22.83], [5.915, 3.447, 24.358], [2.47, 5.519, 20.649], [4.174, 9.013, 22.541], [9.312, 0.686, 15.614], [4.168, 2.297, 23.927], [2.228, 9.246, 18.198], [4.17, 3.761, 22.533], [5.97, 5.06, 20.609], [7.672, 7.546, 23.936], [0.676, 9.017, 22.539], [0.677, 6.294, 22.346], [7.665, 3.767, 22.539], [4.418, 1.694, 16.817], [0.676, 7.55, 23.929], [2.424, 10.135, 22.832], [4.177, 6.29, 22.35], [6.959, 7.139, 17.004], [0.47, 10.468, 18.28], [3.34, 10.466, 17.046], [7.668, 2.3, 23.93], [9.428, 8.696, 24.361], [5.742, 6.202, 18.217], [9.237, 2.393, 20.297], [0.482, 1.754, 16.769], [6.034, 1.662, 13.927], [0.164, 9.065, 13.693], [8.93, 8.848, 16.944], [7.98, 5.372, 15.79], [4.482, 3.411, 19.193], [9.22, 5.167, 20.611], [2.506, 9.864, 12.757], [3.855, 9.825, 11.11], [0.747, 1.191, 20.192], [0.604, 3.006, 15.058], [5.732, 9.242, 19.046], [7.551, 10.309, 16.375], [2.53, 10.487, 20.328], [6.136, 2.428, 20.692], [6.1, 8.91, 16.929], [10.508, 9.278, 15.713], [4.279, 1.093, 14.877], [9.556, 1.911, 14.048], [9.217, 2.961, 17.126], [1.287, 0.411, 15.474], [0.299, 5.176, 16.343], [2.916, 10.056, 15.099], [6.464, 1.49, 16.255], [5.293, 3.703, 16.429], [9.825, 7.281, 13.21], [5.897, 8.25, 12.452], [8.899, 6.232, 17.842], [6.666, 5.018, 14.155], [7.369, 3.253, 16.518]]}, "run_times": ["melt and quench of 2 cells with the learned potential PET-MAD, 64 runs (174 atoms): 2,165 to 7,647 s each on 4 vCPUs (AMD EPYC, Intel Xeon).", "r²SCAN relaxation, 128 runs (174 atoms): 92 to 1,336 s each on 16 vCPUs (AMD EPYC, Intel Xeon).", "HSE06 single point, 4 runs (174 atoms): 486 to 856 s each on 16 vCPUs (AMD EPYC, Intel Xeon)."]}